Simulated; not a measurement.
{"formula": "BaLu2O4", "space_group": "Pnma", "property": "point defect", "of": {"defect": "F on O's site", "site": ["O", "4c", 0.3866, 0.25, 0.5179]}, "method": {"name": "r²SCAN supercell at one k-point, searched from several starting structures in PBEsol, relaxed in VASP, given its energies by single points in our DFT code, corrected for its size, and set against HSE06's band edges, with VASP's changes of energy in a larger supercell of 168 atoms", "program": "VASP 6.6.1 for the supercells' structures, with our DFT code for their energies, our DFT code for the band edges and the permittivity, and pydefect 0.10.1 for the correction", "known_error": "Twenty donors' levels were 0.15 eV from measured ones on average, but the seven deeper than 0.1 eV were 0.4 off and the worst 1.4; formation energies were 0.5 eV off for Schottky and Frenkel pairs, nearly all in halides, and a like calculation of neutral oxygen vacancies was 0.8 eV off; those tests had no larger supercell. All those tests but the oxygen vacancies' had VASP's energies for the supercells, and not our DFT code's. The cells weren't relaxed again in our DFT code, which would usually change the energies only slightly."}, "notes": ["Only the nearest neighbours are listed, so longer bonds may be left out. An element's sites are numbered in the order in which the structure lists them. HSE06 often makes so wide a gap too narrow, by a few tenths of an eV or, in the widest, by over 2 eV, so levels may lie further from one edge or both than is given, and one just inside the true gap may be missed. The edges' error also passes into the formation energies of charged states, and of those with a shallow or localised carrier.", "The remaining notes are on the crystal's structure and ground state.", "The gap in r²SCAN is typically 20 to 30% too narrow, by our tests."], "caution": "Some of these results are doubtful; see the notes after them.", "structure": {"cell": {"a": 10.299, "b": 3.379, "c": 11.93}, "sites": [["Ba", "4c", 0.2463, 0.25, 0.1499], ["Lu", "4c", 0.0724, 0.25, 0.3897], ["Lu", "4c", 0.0782, 0.25, 0.8921], ["O", "4c", 0.07, 0.25, 0.5738], ["O", "4c", 0.2908, 0.25, 0.8461], ["O", "4c", 0.3866, 0.25, 0.5179], ["O", "4c", 0.4804, 0.25, 0.2825]], "relaxed_in": "r²SCAN", "starting_structure": "a calculated one from the Materials Project"}, "values": {"host_band_gap_eV": 4.69, "stable_charges": [1, 0], "further_charges_may_be_stable": true, "transition_levels": [{"charges": "+1/0", "above_valence_band_eV": 4.67, "below_conduction_band_eV": 0.03, "kind": "shallow donor"}], "formation_energy_with_fermi_level_at_valence_band_top_eV": {"+1": -3.21, "0": 1.45}, "formation_energy_with_fermi_level_in_mid_gap_eV": -0.87, "growth_for_these_energies": {"favours_the_defect": "most", "chemical_potentials_from_elements_at_0_K_eV": {"F": -6.28, "O": -5.73}, "in_equilibrium_with": ["elemental Ba", "solid Lu₂O₃ from the Materials Project", "solid BaF₂ from the Materials Project"]}}, "ground_state": {"method": "r²SCAN", "program": "our DFT code", "energy_above_hull_meV_per_atom": 0, "magnetic_order": "none"}, "notes_on_the_results": {"notes": ["Charges from +1 to −1 were calculated, in a supercell of 84 atoms whose images lie 10.1 Å apart. There, at one mean-value k-point, away from Γ, VASP relaxed 36 defect structures with PBEsol, and then, with r²SCAN, the best at each charge that the defect held. A relaxation stops, often at its first step in the second functional, once it is predicted to gain under 4 meV more in the first or 8 meV in the second, and that gain is counted. One that runs out of steps may have up to 50 meV left. The size correction (after Kumagai and Oba) uses a static permittivity of 16.3 to 18.8 by axis. Each of three sites of O had its own search through the charges. The numbers here are for the site O3, on which the defect costs least in r²SCAN, to within 0.05 eV, at a charge of +1. Of the four sites that O has, only three were calculated.", "Aligned by the mean electrostatic potential, HSE06's valence-band top lies 0.92 eV below r²SCAN's, and its conduction-band bottom 0.28 eV above r²SCAN's, whose gap is 3.50 eV with the supercell's settings. Unless it is said below, a deep level stays put while those edges move, so its depth changes by that edge's shift.", "The formation energies and levels are from single points in our DFT code with r²SCAN, at the same k-point, on the structures that VASP relaxed: the perfect cell's and the defect's at a charge of +1. The elements' energies are our DFT code's too, as the chemical potentials are. The structures, the spins, the orbitals that decide which states count, the band masses and the changes in the larger supercell are VASP's. So are r²SCAN's own gap and band edges above. Any other structure's energy is VASP's, plus the two codes' difference at the nearest of those charges.", "With r²SCAN, VASP also relaxed the states that are stable or nearly so in a larger supercell, of 168 atoms whose images lie 14.5 Å apart, and corrected them likewise. That changed their energies by −0.01 eV at +1. The results include those changes, while the structures and any other state's energy are the first cell's. Counting from the valence-band top, the first cell alone gave (+1/0) shallow, about 0.026 eV from the conduction-band bottom by a hydrogen-like model.", "The level (+1/0) is shallow: no deeper state of its electron was found by a search that began in PBEsol, and a hydrogen-like model with a calculated band mass of 0.57 free-electron masses binds it by roughly 0.026 eV.", "At a charge of +1, it has 3 Lu at 2.41 Å, 2 Ba at 2.72 Å and 2 O at 2.88 Å, where O had 3 Lu at 2.25 to 2.29 Å, 2 Ba at 2.68 Å and 2 O at 2.91 Å.", "At a charge of −1 the extra electrons spread widely from each of the search's usual starting structures that settled in PBEsol, whose conduction band lies too low. So four distorted starting structures were relaxed again at a k-point where that band lies 0.99 eV higher. None gave a settled structure with those electrons localised in the gap. A DX centre isn't ruled out.", "The levels on the other sites are only for information, and are from r²SCAN's energies in the first supercell, counted from HSE06's valence-band top. On O1 it costs 0.05 eV more in mid-gap, and has (+1/0) shallow, about 0.026 eV from the conduction-band bottom by a hydrogen-like model. On O2 it costs 0.33 eV more in mid-gap, and has (+1/0) shallow, about 0.026 eV from the conduction-band bottom by a hydrogen-like model.", "F₂ and O₂ are taken as no richer than at 1000 K and 1 bar, and all else is at 0 K. With the Fermi level less than 3.21 eV above the valence-band top its energy is below zero, so it would form until it had pushed the Fermi level back.", "The remaining notes are on the crystal's structure and ground state.", "Learned potentials relaxed some other structures of this formula and put them higher, and DFT didn't calculate them, so one may still be lower."]}, "run_times": {"this_property": ["Our DFT code, r²SCAN single point, 3 runs: from 40 s (28 atoms, 24 k-points) to 2.4 min (84 atoms, 1 k-point, charged cell) on 4 vCPUs (Intel Xeon), summing to 3.7 min.", "Our DFT code, HSE06 single point with band energies (28 atoms, 12 k-points, bands at 3 k-points): 2.3 min on 16 vCPUs (AMD EPYC).", "Our DFT code, r²SCAN single point with band energies (28 atoms, 48 k-points, bands at 4 k-points): 24 s on 4 vCPUs (AMD EPYC 9R45).", "Our DFT code, r²SCAN DFPT Γ-point phonons, permittivity and Born charges with their ground state (28 atoms, 24 k-points, further k-points of its own for the field's response): 7 s on one H100 GPU.", "pydefect, finite-size charge corrections, 34 runs: 2 to 3 s each on 4 vCPUs (Intel Xeon), summing to 71 s.", "Its runs, timed or not, include those on the perfect crystal, and any on an element, but not those behind its hull of competing phases."]}}